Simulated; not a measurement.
{"formula": "CrPd5Cu4", "space_group": "P4/mmm", "property": "magnetic moments under pressure", "method": {"name": "r²SCAN, from cells of slightly less and more volume with the shape and atoms relaxed, at 0 K", "program": "dft", "known_error": "In our tests of r²SCAN on three strongly magnetic metals, the net moment's fall with pressure was within 12% of the measured one in two of them, but three times too small in YFe₂, and in 29 crystals whose d ln m/d ln V was 1 or more, another meta-GGA found no magnetic order in half, and typically differed by a factor of two in the rest."}, "notes": ["The remaining notes are on the crystal's structure and ground state.", "r²SCAN puts the magnetic metals Cr, Fe and Co too low in energy beside many of their compounds, so one that has been made can seem unstable, most of all where that element is among its competing phases.", "r²SCAN can give a metal moments that are too large, or that the real one lacks, and can choose the wrong order."], "caution": "The crystal's structure or ground state is in some doubt; see the notes after the results.", "values": {"log_moment_slope_with_log_volume": 0.64, "hydrostatic_bulk_modulus_GPa": 165}, "structure": {"cell": {"a": 2.983, "c": 15.196}, "sites": [["Cr", "1a", 0, 0, 0], ["Pd", "1d", 0.5, 0.5, 0.5], ["Pd", "2h", 0.5, 0.5, 0.1076], ["Pd", "2h", 0.5, 0.5, 0.3042], ["Cu", "2g", 0, 0, 0.2076], ["Cu", "2g", 0, 0, 0.4023]], "relaxed_in": "r²SCAN", "starting_structure": "a calculated one from the Alexandria database"}, "ground_state": {"method": "r²SCAN", "program": "dft", "energy_above_hull_meV_per_atom": 1, "magnetic_order": "antiferromagnetic"}, "notes_on_the_results": {"notes": ["With 2% less and more volume (steps of 0.02 in ln V), and the shape and atoms relaxed, in the same magnetic order, the pressure changes by +3.48 and −3.13 GPa, which is a bulk modulus of 165 GPa. Each 1% of volume changes a by 0.37% and c by 0.27%.", "The integral of the spin density's size, which is 0.40 μB per atom, changes by −1.31% when squeezed and by +1.25% when stretched, so d ln m/d ln V is 0.64.", "The remaining notes are on the crystal's structure and ground state.", "The crystal's relaxation moved far from the starting structure."]}, "run_times": {"this_property": ["r²SCAN relaxation in a fixed cell, 7 runs (20 atoms, 324 k-points, spin-polarised): from 36 s to 59 s (both of those: 3 steps) on 16 vCPUs (Intel Xeon), summing to 5.6 min."]}}